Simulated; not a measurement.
{"formula": "Y2Pt2In3", "space_group": "C2/m", "property": "orbital make-up of the electronic states", "method": {"name": "r²SCAN, with Löwdin's projections of the states", "program": "our DFT code", "known_error": "In our tests on 61 crystals, our DFT code and VASP agreed within 0.05 eV on a centre and 1 point on a share nine times in ten, but another choice of orbitals often changes a share by 10 to 60% of itself, and typically moves a centre by 0.1 eV, or by 0.3 for an early metal's d and 0.7 for a metal's p."}, "notes": ["Our DFT code projects the states on free atoms' orbitals, made orthogonal by Löwdin's method, and our own script averages over energy, so counts and shares are approximate.", "A shell's centre is the mean energy of the middle 80% of its filled states, over all its element's atoms, and its marks are the means around their 10% and 90% points. Its count includes its share of the bonds, so a formally empty shell has one too.", "Energies are from the Fermi level, and states are counted down to −12 eV, or −17 for Y 4d, In 5s and In 5p. A shell may have gaps between its marks, so its centre is a mean and needn't be a level. Weight in a distant band can pull a mark far out, and the centre too.", "Densities of states are of both spins, and are converged to about 5%, except beside narrow peaks and in dips. Those at the Fermi level are averaged over about 0.1 eV, so beside a steep edge they take in its tail.", "The rest of the states lies in shells that aren't named, such as most elements' outer s, or in no orbital, as between the atoms. Most metals' empty p shells aren't projected on, so their neighbours' counts and shares take in part of that weight.", "The d shell of Y is wide enough to take in part of the neighbours' states, so its weight in the filled states and at the Fermi level can be too high.", "These states are calculated without spin–orbit coupling, which would split In 5p and Pt 5d."], "structure": {"cell": {"a": 10.421, "b": 4.369, "c": 7.367, "beta": 112.42}, "sites": [["Y", "4i", 0.3512, 0, 0.2049], ["Pt", "4i", 0.3464, 0, 0.7939], ["In", "2a", 0, 0, 0], ["In", "4i", 0.123, 0, 0.4427]], "relaxed_in": "r²SCAN", "starting_structure": "a calculated one from the Alexandria database"}, "values": {"filled_shells": {"Y 4d": {"electrons_per_atom": 2.0, "centre_eV": -2.43, "lower_mark_eV": -6.0, "upper_mark_eV": -0.2}, "Pt 5d": {"electrons_per_atom": 9.0, "centre_eV": -3.55, "lower_mark_eV": -4.6, "upper_mark_eV": -2.3}, "In 5s": {"electrons_per_atom": 1.1, "centre_eV": -6.2, "lower_mark_eV": -8.7, "upper_mark_eV": -1.8}, "In 5p": {"electrons_per_atom": 2.2, "centre_eV": -3.16, "lower_mark_eV": -6.9, "upper_mark_eV": -0.4}}, "states_at_the_fermi_level_per_eV_per_atom": 0.71, "mean_states_per_eV_per_atom_in_ranges_from_the_fermi_level": {"−1.5 to 0 eV": 0.49, "−0.3 to 0 eV": 0.65, "0 to 0.3 eV": 0.61, "0 to 1.5 eV": 0.49}, "shares_at_the_fermi_level_percent": {"Y 4d": 42, "In 5p": 33, "Pt 5d": 13, "In 5s": 3, "the rest": 9}, "states_at_the_fermi_level_per_eV_per_atom_of_its_element": {"Y 4d": 1.06, "Pt 5d": 0.32, "In 5s": 0.047, "In 5p": 0.55}}, "ground_state": {"method": "r²SCAN", "program": "our DFT code", "energy_above_hull_meV_per_atom": 76, "magnetic_order": "none"}, "notes_on_the_results": {"notes": ["Within 1.5 eV of the Fermi level the density of states, per eV and atom and averaged over about 0.1 eV, is highest (0.80) at +1.45 eV. Within 1.5 eV of the Fermi level it is lowest (0.30) at +0.65 eV."]}, "run_times": {"this_property": ["Our DFT code, r²SCAN single point with density of states (7 atoms, 405 k-points, 2,890-point k-mesh for the density of states): 35 s on 16 vCPUs (AMD EPYC)."]}}